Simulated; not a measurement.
{"formula": "Zr3IrCu2Al3", "space_group": "P-62m", "property": "orbital make-up of the electronic states", "method": {"name": "r²SCAN, with Löwdin's projections of the states", "program": "our DFT code", "known_error": "In our tests on 61 crystals, our DFT code and VASP agreed within 0.05 eV on a centre and 1 point on a share nine times in ten, but another choice of orbitals often changes a share by 10 to 60% of itself, and typically moves a centre by 0.1 eV, or by 0.3 for an early metal's d and 0.7 for a metal's p."}, "notes": ["Our DFT code projects the states on free atoms' orbitals, made orthogonal by Löwdin's method, and our own script averages over energy, so counts and shares are approximate.", "A shell's centre is the mean energy of the middle 80% of its filled states, over all its element's atoms, and its marks are the means around their 10% and 90% points. Its count includes its share of the bonds, so a formally empty shell has one too.", "Energies are from the Fermi level, and states are counted down to −12 eV, or −17 for Zr 4d and Al 3p. A shell may have gaps between its marks, so its centre is a mean and needn't be a level. Weight in a distant band can pull a mark far out, and the centre too.", "Densities of states are of both spins, and are converged to about 5%, except beside narrow peaks and in dips. Those at the Fermi level are averaged over about 0.1 eV, so beside a steep edge they take in its tail.", "The rest of the states lies in shells that aren't named, such as most elements' outer s, or in no orbital, as between the atoms. Most metals' empty p shells aren't projected on, so their neighbours' counts and shares take in part of that weight.", "These states are calculated without spin–orbit coupling, which would split Ir 5d."], "structure": {"cell": {"a": 6.563, "c": 4.068}, "sites": [["Zr", "3f", 0.4181, 0, 0], ["Ir", "1a", 0, 0, 0], ["Cu", "2d", "1/3", "2/3", 0.5], ["Al", "3g", 0.754, 0, 0.5]], "relaxed_in": "r²SCAN", "starting_structure": "a calculated one from the Open Quantum Materials Database"}, "values": {"filled_shells": {"Zr 4d": {"electrons_per_atom": 3.1, "centre_eV": -1.89, "lower_mark_eV": -4.8, "upper_mark_eV": -0.2}, "Ir 5d": {"electrons_per_atom": 8.1, "centre_eV": -3.2, "lower_mark_eV": -4.9, "upper_mark_eV": -1.4}, "Cu 3d": {"electrons_per_atom": 9.6, "centre_eV": -3.43, "lower_mark_eV": -4.0, "upper_mark_eV": -2.8}, "Al 3p": {"electrons_per_atom": 2.5, "centre_eV": -2.88, "lower_mark_eV": -6.3, "upper_mark_eV": -0.4}}, "states_at_the_fermi_level_per_eV_per_atom": 0.73, "mean_states_per_eV_per_atom_in_ranges_from_the_fermi_level": {"−1.5 to 0 eV": 0.75, "−0.3 to 0 eV": 0.92, "0 to 0.3 eV": 0.46, "0 to 1.5 eV": 0.45}, "shares_at_the_fermi_level_percent": {"Zr 4d": 56, "Al 3p": 21, "Ir 5d": 7, "Cu 3d": 6, "the rest": 10}, "states_at_the_fermi_level_per_eV_per_atom_of_its_element": {"Zr 4d": 1.24, "Ir 5d": 0.44, "Cu 3d": 0.21, "Al 3p": 0.46}}, "ground_state": {"method": "r²SCAN", "program": "our DFT code", "energy_above_hull_meV_per_atom": 4, "magnetic_order": "none"}, "notes_on_the_results": {"notes": ["Within 1.5 eV of the Fermi level the density of states, per eV and atom and averaged over about 0.1 eV, is highest (0.96) at −0.10 eV. It stays above half of that from −1.28 to +0.13 eV. Within 1.5 eV of the Fermi level it is lowest (0.18) at +0.70 eV."]}, "run_times": {"this_property": ["Our DFT code, r²SCAN single point with density of states (9 atoms, 324 k-points, 2,304-point k-mesh for the density of states): 36 s on 16 vCPUs (Intel Xeon)."]}}